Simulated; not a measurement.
{"formula": "Cs3Tl3VBr8", "space_group": "R-3m", "property": "effective masses", "method": {"name": "r²SCAN+U+rVV10 without spin–orbit coupling or phonons, as the bare bands' conductivity masses, averaged over each edge's carriers at 300 K", "program": "The DFT code and BoltzTraP2 26.3.1"}, "notes": ["A carrier's mass is the harmonic mean over directions.", "The distance to the next band is the least at one k-point, among the states within 0.1 eV of the edge.", "Spin–orbit coupling on its heavy atoms can change the masses markedly.", "The moments are held in their order, which a real crystal may have lost at 300 K. Another order, even of nearly the same energy, can halve or double a heavy mass.", "Values are capped at 50 mₑ. A heavier mass is only rough, and the interpolation's noise can make it far too light.", "These masses can depend strongly on the U, and with the same U two codes differed by a quarter in one of our tests. Real carriers in such a crystal may hop as small polarons, which are left out.", "The remaining notes are on the crystal's structure and ground state.", "In our tests on five chlorides and bromides, the gap in r²SCAN with a U was up to 1.5 eV too narrow.", "With spin–orbit coupling a gap in r²SCAN+U+rVV10 is usually too narrow, so it needn't be nearer the real one than the gap without.", "r²SCAN+U+rVV10 can choose the wrong magnetic order, or give one to a crystal that really has none."], "caution": "Some of these results are doubtful; see the notes after them.", "values": {"electron_mass_mₑ": 0.61, "electron_masses_by_direction_mₑ": {"in the ab plane": 0.52, "along c": 0.91}, "electron_density_of_states_mass_mₑ": 0.57, "effective_density_of_conduction_states_at_300_K_per_cm3": 1.1e+19, "distance_to_the_next_conduction_band_of_its_spin_eV": 0.17, "hole_mass_mₑ": 21, "hole_masses_by_direction_mₑ": {"in the ab plane": 15, "along c": "over 50"}, "hole_density_of_states_mass_mₑ": 18, "effective_density_of_valence_states_at_300_K_per_cm3": 1.9e+21, "distance_to_the_next_valence_band_of_its_spin_eV": 0.0}, "structure": {"cell": {"a": 9.854, "c": 22.157}, "sites": [["Cs", "9d", 0.5, 0, 0.5], ["Tl", "9e", 0.5, 0, 0], ["V", "3b", 0, 0, 0.5], ["Br", "6c", 0, 0, 0.2587], ["Br", "18h", 0.1291, 0.8709, 0.5712]], "relaxed_in": "r²SCAN+U+rVV10 (U = 1 eV on V)", "starting_structure": "a calculated one from the Alexandria database"}, "ground_state": {"method": "r²SCAN+U+rVV10", "program": "dft", "energy_above_hull_meV_per_atom": 89, "magnetic_order": "antiferromagnetic", "kind_of_order_is_decided_in_this_method": false}, "notes_on_the_results": {"notes": ["Holes: 15.3 mₑ in the ab plane and 75 along c, with a harmonic mean of 20.8. Their density-of-states mass, with all bands and valleys, is 17.7 mₑ. Two bands of one spin meet at the edge, to within 5 meV.", "The magnetic cell is twice as large as the crystal's primitive cell. That folds the bands, so the next band can be the same one, brought from another wavevector.", "The remaining notes are on the crystal's structure and ground state.", "The magnetic order is undecided, since the lowest states are too close to rank with confidence. The spins lie 9.3 Å or more apart and hardly couple, so they would be paramagnetic at all but the lowest temperatures.", "The gap depends on the order: in r²SCAN+U+rVV10 and on the same k-points, another state, with a net moment of 3.0 μB per formula unit, has a gap that is 0.09 eV narrower.", "The ground state's band edges weren't searched for again with spin–orbit coupling, so its gap with that may be too wide."], "on_the_method": {"known_error": "We have no test on magnets or on bands as narrow as its holes', whose masses depend strongly on the functional and the U, and whose real carriers often hop as small polarons."}}, "run_times": {"this_property": ["r²SCAN+U+rVV10 single point with band energies, 6 runs (30 atoms, 32 k-points, spin-polarised): from 41 s (bands at 8 k-points) to 10 min (bands at 320 k-points) on 16 vCPUs (Intel Xeon), summing to 31 min.", "BoltzTraP2, band interpolation and Boltzmann transport (30 atoms, 18 bands, 171 irreducible k-points): 8 s on 4 vCPUs (Intel Xeon).", "Together these used 8.3 vCPU-hours."]}}